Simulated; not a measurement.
{"formula": "K3Pb2USe6", "space_group": "C2/m", "property": "magnetic ground state among collinear orders", "method": {"name": "r²SCAN+rVV10", "program": "dft", "known_error": "On compounds of Ce, Yb and the actinides in our tests, it told rightly whether a magnet has a net moment or is an antiferromagnet in 29 of 41, and gave moments to 30 of 43 that have no magnetic order. Its competing phases and elements may have used any of our builds. Put on one zero, their energies agreed within 0.13 meV per atom in nine of ten, but about one magnetic run in fifty ended in another state."}, "notes": ["The moments are spins alone, and a site's is that within a sphere whose radius is about 0.4 of its atom's shortest bond.", "A label such as Se1 counts that element's sites, in the structure's order.", "The values with spin–orbit coupling rest on a further run, with no atom moved and the spins started along c. All the others leave it out. A small change in an actinide's spin doesn't show that the coupling matters little.", "A partly filled 5f shell has several states in r²SCAN, and a calculation can end in one that is up to 0.1 eV per atom above the lowest, with another gap and another ranking of the magnetic orders.", "The moments on uranium are the spins alone, without the orbital moment, which opposes the spin and is usually as large or larger. The real moments on uranium, and their order, may be quite different, or they may vanish.", "r²SCAN puts the filled 5f levels of uranium too high and the empty ones too low, so the real gap may be much wider than r²SCAN's.", "With spin–orbit coupling a gap in r²SCAN+rVV10 is usually too narrow, so it needn't be nearer the real one than the gap without."], "caution": "Some of these results are doubtful; see the notes after them.", "values": {"magnetic_order": "antiferromagnetic", "kind_of_order_is_decided_in_this_method": true, "net_moment_μB_per_formula_unit": 0.0, "site_moments_μB": {"U": [1.35, -1.35], "Se1": [0.06, -0.06], "Se2": [0.05, -0.05]}, "with_spin_orbit": {"sizes_of_spin_moments_μB": {"U": 1.22}}, "without_it_on_the_same_k_points": {"sizes_of_spin_moments_μB": {"U": 1.35}}, "list_of_orders": [{"order": "the ground state's order (spins opposed in all of the U–U pairs at 7.52 Å and all at 7.84 Å)", "energy_meV_per_magnetic_atom": -0.8}, {"order": "spins opposed in half of the U–U pairs at 7.52 Å and none at 7.84 Å", "energy_meV_per_magnetic_atom": -0.7}, {"order": "spins opposed in half of the U–U pairs at 7.52 Å and all at 7.84 Å", "energy_meV_per_magnetic_atom": -0.7}, {"order": "spins opposed in all of the U–U pairs at 7.52 Å and none at 7.84 Å", "energy_meV_per_magnetic_atom": -0.6}, {"order": "parallel spins", "energy_meV_per_magnetic_atom": 0}]}, "structure": {"cell": {"a": 7.536, "b": 13.025, "c": 7.842, "beta": 108.66}, "sites": [["K", "2a", 0, 0, 0], ["K", "4g", 0, 0.3238, 0], ["Pb", "4h", 0, 0.165, 0.5], ["U", "2d", 0, 0.5, 0.5], ["Se", "4i", 0.2688, 0, 0.7139], ["Se", "8j", 0.2226, 0.3475, 0.7114]], "relaxed_in": "r²SCAN+rVV10", "starting_structure": "a calculated one from the Alexandria database"}, "ground_state": {"method": "r²SCAN+rVV10", "program": "dft", "energy_above_hull_meV_per_atom": 0}, "notes_on_the_results": {"notes": ["By their coarse meshes of k-points, the list's energies can be several meV off.", "Spins are opposed in 2/3 of the U–U pairs at 7.53 Å and in all at 7.84 Å. With its spins parallel, the net moment is 1.00 μB per formula unit, which counts the spin outside the spheres too. The spins lie 7.5 Å or more apart and hardly couple, so they would be paramagnetic at all but the lowest temperatures.", "This is the lowest state found from seven collinear starts. The list's distances and energies, per U, are from rougher runs with fewer k-points, on the structure relaxed from parallel spins. With the full k-points, and relaxed only where that promised a gain, this state lies 0.7 meV per U below parallel spins. Relaxing this order promised next to no gain, so its structure is the one to which the parallel start relaxed. The list leaves out further states, from −0.5 up.", "The ground state's band edges weren't searched for again with spin–orbit coupling, so its gap with that may be too wide."]}}